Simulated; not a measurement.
{"step": "Si–H + H on an anion → bare Si + H₂, in a cell of charge +1", "site": "a dangling bond on Si, backed by two Si and one O", "place": "0.4 Å into the Si from interface 1, the upper (001) face of Si under HfO₂", "stack": "HfO₂ on Si(001)", "series": ["H that takes the H off one passivated site (at H113, a dangling bond on Si, backed by two Si and one O) in a stack of HfO₂ on Si(001), by that H", "the step X–H + H on an anion → bare X + H₂, in a cell of charge +1 (X is the site's own atom), at the dangling bonds in a stack of HfO₂ on Si(001)"], "model": "The clean cell has 237 atoms and is 10.9 × 10.9 Å in the plane. It repeats 17 Å of Si and 14 Å of amorphous HfO₂, with no vacuum. The cell is a periodic stack of 17 Å of Si(001), at its own r²SCAN lattice in the plane, and 14 Å of amorphous HfO₂, of about 10.0 g/cm³. The channel's two faces have 24 Si–O and 4 Si–H bonds, and 2 Si–Si between their own atoms. The film has just enough oxygen to close every shell. The learned potentials NEP89 and PET-MAD melted the film and cooled it over about 160 ps, with restraints that kept the faces' chosen bonds, the layers and a small dipole, and kept it from crystallising. It was chosen from several such quenches for a clean gap and a weak field in the channel, in r²SCAN. r²SCAN made and undid 24 defects in it, to let it settle, and relaxed its atoms and its period. A real interface has many local structures, and this is only one model.", "method": "Plane-wave PAW DFT in our DFT code, with waves that fade out about a cutoff of 510 eV and end at 561, the one k-point (¼, ¼, ¼) and 0.01 eV of Gaussian smearing. A model of springs sketched routes for this step, with its possible partners and the sides from which they meet. PET-MAD and another learned potential followed those, and proposed 6 routes. The meta-GGA r²SCAN took a single point at each one's top, and relaxed the ends of each, with all atoms free in a fixed lattice. It ran a climbing-image nudged elastic band of five inner images on 2 of them, and the one with about the lowest top is given, with a preference for the named bonds and for low ends. The screened hybrid HSE06 then relaxed that route's ends and band again. The values in the double range-separated hybrid HISS are single points on HSE06's structures. A charge's periodic images are removed by this study's own solution of Komsa and Pasquarello's model for layered dielectrics. A band edge is the bulk's in the same functional, lined up by the potential in its layer. Every functional's start, top and end were solved with a search for lower electronic states. This is one step at one site of one model, and another mechanism can be lower. The energies have no vibrations, tunnelling or temperature.", "known_errors": "Against 10 measured activation energies of H₂'s reaction with dangling bonds and of the H's loss, with zero-point terms, HSE06 was 0.35 eV off on average (16% of their size). That missed our marks, but beat predicting no change between like cases. The others' mean misses were: HISS 0.36 eV (17%), r²SCAN 0.39 eV (18%). At the Si and Ge of a channel, its barriers counted from H₂ in the gas were on average 0.33 eV too low (21%), and its energies to free an H atom 0.48 eV too high (18%). Some of the measured barriers count from H₂ dissolved in the oxide, which could move that first error by 0.1 eV (6%) either way. Those are all in Si, SiGe, SiC or SiO₂, and no other material's, passivant's or step's energy was checked. This stack's HSE06 barrier for holes from Si into amorphous HfO₂, as a mean over its interfaces, is 0.20 eV (8%) under the median of 6 laboratories' measurements, which span 0.6 eV. This stack's HSE06 barrier for electrons from the valence edge of Si into amorphous HfO₂, as a mean over its interfaces, is 0.07 eV (2%) under one laboratory's measurement. In 162 cases drawn at random, a wider search from another seed found a top over 0.1 eV lower in r²SCAN for 11, by up to 1.05 eV (65% of its barrier). In 124 cases, VASP's r²SCAN barrier on the same structures differed by 0.01 eV on average (0.9%). A site alone was relaxed once from the clean stack's structure, with no search for lower forms. ", "notes": ["In HSE06 and r²SCAN the end reacted as it relaxed, so it was relaxed again with Si102–H238 and O107–H239 held apart, at about a learned potential's distance. It is no minimum, and energies that count from it depend on that distance.", "In HSE06 and r²SCAN the program warned that the band's barrier is doubtful.", "In HSE06 and r²SCAN no point of the path is higher than its end, which stands for the top.", "In HSE06 the path from the end has to climb at least 0.69 eV out of a well past the top, which is more than its barrier. So no rate is given that way.", "In HSE06 the path passes a well of at least 0.69 eV, so it is more than one step, and only one of its tops was climbed.", "In r²SCAN the path from the end has to climb at least 0.68 eV out of a well past the top, which is more than its barrier. So no rate is given that way.", "In r²SCAN the path passes a well of at least 0.68 eV, so it is more than one step, and only one of its tops was climbed."], "conventions": "The reaction energy is the end's less the start's. Each is this route's own local minimum, with the reactants or the products side by side, and their lowest form can lie well under it. Atoms keep their numbers in the clean stack, but for added ones and the site's own H, which follow those, and z runs across the layers. Each near atom is given in one periodic image, so a bond may cross the cell's edge. An IAO charge is an atom's charge in our DFT code's intrinsic atomic orbitals. This thin cell's gap is wider than the bulk's, so it can hold a carrier on atoms that it would leave in a thick layer.", "bonds_in_HSE06": {"broken": ["Si102–H238", "O177–H239"], "formed": ["Hf166–O177", "H238–H239"]}, "barrier_eV": {"HSE06": 2.34, "HISS": 2.53, "r²SCAN": 2.21}, "reverse_barrier_eV": {"HSE06": 0.0, "HISS": 0.0, "r²SCAN": 0.0}, "reaction_energy_eV": {"HSE06": 2.34, "HISS": 2.53, "r²SCAN": 2.21}, "eV over the neutral dangling bond alone, H₂ in the gas and a hole at the valence edge of Si": {"start": {"HSE06": -2.53, "HISS": -2.9, "r²SCAN": -2.14}, "top": {"HSE06": -0.19, "HISS": -0.37, "r²SCAN": 0.07}, "end": {"HSE06": -0.19, "HISS": -0.37, "r²SCAN": 0.07}}, "agreement_of_the_functionals": {"spread_of_the_barrier": "0.32 eV, or 14% of HSE06's barrier", "all_give_the_reaction_energy_one_sign": true}, "paths": {"HSE06": {"distance_along_it_angstrom": [0.0, 1.15, 2.43, 3.45, 4.71, 5.83, 7.12], "uncorrected_energy_eV": [0.0, 1.22, 1.59, 1.07, 0.9, 2.15, 2.28], "lengths_angstrom": {"Si102–H238": [1.49, 1.48, 1.48, 1.49, 1.5, 1.91, 2.6], "O107–H239": [2.29, 1.26, 0.98, 1.62, 2.4, 2.47, 3.2], "Hf166–O177": [3.13, 2.99, 2.92, 2.71, 2.3, 2.31, 2.29], "O177–H239": [0.96, 1.31, 2.45, 2.76, 2.64, 2.89, 3.27], "H238–H239": [2.28, 2.48, 2.34, 2.22, 1.54, 0.78, 0.75]}}, "r²SCAN": {"distance_along_it_angstrom": [0.0, 1.09, 2.37, 3.35, 4.4, 5.58, 6.75], "uncorrected_energy_eV": [0.0, 1.29, 1.54, 0.96, 0.85, 2.03, 2.15], "lengths_angstrom": {"Si102–H238": [1.49, 1.48, 1.48, 1.49, 1.5, 1.95, 2.6], "O107–H239": [2.27, 1.18, 1.0, 1.73, 2.39, 2.59, 3.2], "Hf166–O177": [3.12, 2.93, 2.83, 2.47, 2.3, 2.3, 2.3], "O177–H239": [0.96, 1.43, 2.55, 2.67, 2.62, 2.91, 3.19], "H238–H239": [2.28, 2.49, 2.32, 2.11, 1.52, 0.78, 0.75]}}}, "hydrogen's_vibrations_in_r²SCAN": {"moving_atoms_with_all_others_held": ["H238", "H239"], "harmonic_modes_per_cm": {"start": [510, 653, 772, 810, 2137, 3626], "top": ["73i", 171, 295, 511, 608, 4222], "end": ["73i", 171, 295, 511, 608, 4222]}, "zero_point_energy_to_add_eV": {"barrier": {"H": -0.167, "D": -0.118}, "reverse_barrier": {"H": 0.0, "D": 0.0}, "reaction_energy": {"H": -0.167, "D": -0.118}}}, "electrons_in_HSE06": {"gap of Si, eV": 1.13, "start": {"iao_charges": {"H238": -0.12, "H239": 0.38, "Si102": 0.63, "O107": -0.9}}, "top": {"iao_charges": {"H238": 0.01, "H239": 0.04, "Si102": 0.84, "O107": -0.85}, "localised orbitals over the valence edge of Si": [{"eV": 0.94, "spin": "both", "filling": 0.0, "largest_shares": {"Si102": 0.27, "Si85": 0.05, "Si74": 0.04, "Si94": 0.04}}]}, "end": {"iao_charges": {"H238": 0.01, "H239": 0.04, "Si102": 0.84, "O107": -0.85}, "localised orbitals over the valence edge of Si": [{"eV": 0.94, "spin": "both", "filling": 0.0, "largest_shares": {"Si102": 0.27, "Si85": 0.05, "Si74": 0.04, "Si94": 0.04}}]}}, "ends_in_HSE06": {"start": [{"atom": "H238", "bonds_angstrom": {"Si102": 1.489}}, {"atom": "H239", "bonds_angstrom": {"O177": 0.961}}, {"atom": "Si102", "bonds_angstrom": {"H238": 1.489, "O107": 1.68, "Si94": 2.346, "Si93": 2.352}, "bond_angles_degrees": [104.0, 109.5, 109.8, 109.8, 111.1, 112.3]}, {"atom": "O107", "bonds_angstrom": {"Si101": 1.672, "Si102": 1.68}, "bond_angles_degrees": [139.4]}], "end": [{"atom": "H238", "bonds_angstrom": {"H239": 0.755}}, {"atom": "H239", "bonds_angstrom": {"H238": 0.755}}, {"atom": "Si102", "bonds_angstrom": {"O107": 1.616, "Si93": 2.297, "Si94": 2.309}, "bond_angles_degrees": [114.9, 119.9, 121.4]}, {"atom": "O107", "bonds_angstrom": {"Si102": 1.616, "Si101": 1.706}, "bond_angles_degrees": [131.6]}]}, "near_atoms_in_HSE06_angstrom": {"start": {"H239": [-2.29, -0.59, 0.76], "H238": [-0.31, -0.42, -0.36], "O227": [1.88, -0.4, 1.54], "O199": [-0.23, 0.54, 2.33], "Si102": [-1.01, -0.95, -1.56], "Hf146": [1.41, 1.62, 1.68], "O139": [-0.62, -2.35, 1.61], "O110": [2.17, 2.18, -0.04], "O107": [-2.08, -2.09, -0.95], "O177": [-2.75, 0.02, 1.35], "O195": [-0.09, 2.95, 1.6], "Hf163": [-1.85, 1.82, 2.19], "O108": [1.92, -2.8, -0.27], "Hf185": [0.47, -1.23, 3.09], "Si93": [-2.12, 0.8, -2.68], "Si94": [0.54, -1.94, -3.01], "Si99": [2.52, 2.62, -1.56], "O114": [-3.02, 2.61, 0.24], "Hf166": [-2.34, -2.8, 2.65], "O219": [-1.46, -1.39, 3.87], "O105": [-4.7, 0.83, -0.75], "Si101": [-3.15, -3.25, -1.5], "Hf138": [-4.77, -0.14, 2.0], "O226": [-4.16, -2.25, 1.77], "Si85": [-3.44, -0.55, -4.13], "Si86": [-0.73, -3.22, -4.48], "O112": [-3.67, -4.23, -0.25], "Si90": [-4.74, -1.95, -2.69], "Si95": [-2.03, -4.54, -3.1]}, "top, those over 0.1 Å from the start": {"H239": [0.0, 0.0, 0.0], "H238": [-0.04, 0.61, -0.44], "O199": [-0.18, 0.51, 2.47], "Si102": [-1.23, -1.1, -2.0], "O107": [-2.1, -2.14, -1.12], "O177": [-2.71, -0.25, 1.81], "Hf163": [-1.86, 1.67, 2.25], "Si93": [-2.19, 0.85, -2.73], "Si94": [0.6, -2.02, -3.06], "O114": [-3.03, 2.48, 0.26], "Hf166": [-2.45, -2.4, 2.56], "O219": [-1.39, -1.36, 3.96], "O105": [-4.72, 0.72, -0.75], "Si101": [-3.23, -3.34, -1.57], "O226": [-4.35, -2.2, 1.7]}, "end, those over 0.1 Å from the start": {"H239": [0.0, 0.0, 0.0], "H238": [-0.04, 0.61, -0.44], "O199": [-0.18, 0.51, 2.47], "Si102": [-1.23, -1.1, -2.0], "O107": [-2.1, -2.14, -1.12], "O177": [-2.71, -0.25, 1.81], "Hf163": [-1.86, 1.67, 2.25], "Si93": [-2.19, 0.85, -2.73], "Si94": [0.6, -2.02, -3.06], "O114": [-3.03, 2.48, 0.26], "Hf166": [-2.45, -2.4, 2.56], "O219": [-1.39, -1.36, 3.96], "O105": [-4.72, 0.72, -0.75], "Si101": [-3.23, -3.34, -1.57], "O226": [-4.35, -2.2, 1.7]}}, "other_routes_in_r²SCAN": ["Both its ends relaxed to the same bonds.", "Its top lies 0.05 eV under the given one's, and in it Si102–H238 doesn't change as named and H238–H239 doesn't change as named."], "run_times": ["r²SCAN relaxation in our DFT code (237 atoms): 120 s on 16 vCPUs (AMD EPYC).", "r²SCAN single point with a search for lower states in our DFT code, 4 runs (236 to 238 atoms): 243 to 545 s each on 16 vCPUs (AMD EPYC, Intel Xeon, Intel Xeon 6975P-C).", "sketches of the reaction's routes from a model of springs: 4 s on 2 vCPUs (AMD EPYC).", "searches for saddles and their ends with a learned potential, and not DFT (238 atoms): 26 s on one shared H100.", "r²SCAN single point in our DFT code, 6 runs (238 atoms): 83 to 152 s each on 16 vCPUs (AMD EPYC 9755, Intel Xeon, Intel Xeon 6975P-C).", "r²SCAN relaxation of a reaction's end in our DFT code, 14 runs (236 to 238 atoms): 151 to 477 s each on 16 vCPUs (AMD EPYC, AMD EPYC 9755, Intel Xeon, Intel Xeon 6975P-C).", "search of the reaction's routes with the learned potential PET-MAD (238 atoms): 973 s on 16 vCPUs (AMD EPYC).", "r²SCAN elastic band in our DFT code, 2 runs (238 atoms): 1,582 to 1,954 s each on 16 vCPUs (Intel Xeon).", "HSE06 relaxation in our DFT code (237 atoms): 712 s on 16 vCPUs (AMD EPYC).", "HSE06 single point with a search for lower states in our DFT code (237 atoms): 1,194 s on 32 vCPUs (AMD EPYC).", "HSE06 relaxation of a reaction's end in our DFT code, 3 runs (238 atoms): 18 to 44 s each on one H100.", "HSE06 elastic band in our DFT code (238 atoms): 117 s on one H100.", "HSE06 single point with a search for lower states in our DFT code, 2 runs (238 atoms): 61 to 62 s each on one H100.", "HSE06 relaxation of a reaction's end in our DFT code (236 atoms): 29 s on one H200.", "HSE06 single point with a search for lower states in our DFT code (236 atoms): 47 s on one H200.", "HISS single point with a search for lower states in our DFT code, 2 runs (238 atoms): 78 to 80 s each on one H100.", "HISS single point with a search for lower states in our DFT code (237 atoms): 1,365 s on 32 vCPUs (AMD EPYC).", "HISS single point with a search for lower states in our DFT code (236 atoms): 64 s on one H200.", "r²SCAN displacements of hydrogen in our DFT code, 2 runs (238 atoms): 548 to 709 s each on 16 vCPUs (AMD EPYC)."]}